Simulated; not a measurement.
{"formula": "ZnGeSe2", "space_group": "R3m", "property": "refractive index and optical absorption", "method": {"name": "r²SCAN+rVV10 by independent particles, moved to HSE06's gap, without excitons, local fields, phonons or spin–orbit coupling", "program": "dft", "known_error": "In our tests on 54 crystals with direct gaps over 1.2 eV, it missed the refractive index measured below the gap by 3% on average, while Abbe numbers were about a quarter too high, and absorption near the edge was often only half the measured."}, "notes": ["Local fields would lower the index and the absorption most for light polarised perpendicular to its layers. In our tests on four layered semiconductors, that index less the one within the layers was 0.2 to 0.6 too high, so a large birefringence may be half the real one, and a small one many times too small or of the wrong sign.", "The onsets share the error of HSE06's gap. In our tests on 150 semiconductors to which it gave 1 to 4 eV, HSE06 missed the measured gap by 0.3 eV on average, and was up to about 1 eV too narrow in ionic ones.", "Coordinates of k are in the reciprocal axes of the conventional cell.", "The remaining notes are on the crystal's structure and ground state.", "The gap in r²SCAN+rVV10 is typically 20 to 30% too narrow, by our tests."], "caution": "Some of these results are doubtful; see the notes after them.", "values": {"refractive_index_at_long_wavelengths": 3.09, "electronic_permittivity": 9.56, "refractive_index_at_589_nm": 3.64, "refractive_index_at_589_nm_by_polarisation": {"across c": 3.62, "along c": 3.68}, "birefringence_at_long_wavelengths": 0.064, "birefringence_at_589_nm": 0.055, "abbe_number": null, "onset_of_direct_absorption_at_1_per_μm_eV": 1.79, "onset_above_band_gap_eV": 0.19, "onset_of_direct_absorption_at_10_per_μm_eV": 2.36, "direct_absorption_at_589_nm_per_μm": 2.8, "efficiency_of_an_ideal_solar_cell_0.5_μm_thick_by_direct_absorption_percent": 23.3}, "structure": {"cell": {"a": 3.924, "c": 21.27}, "sites": [["Zn", "3a", 0, 0, 0], ["Ge", "3a", 0, 0, 0.1532], ["Se", "3a", 0, 0, 0.3745], ["Se", "3a", 0, 0, 0.8827]], "relaxed_in": "r²SCAN+rVV10", "starting_structure": "a calculated one from the Alexandria database"}, "ground_state": {"method": "r²SCAN+rVV10", "program": "dft", "energy_above_hull_meV_per_atom": 102, "magnetic_order": "none"}, "notes_on_the_results": {"notes": ["Every transition is moved up by 0.31 eV, which makes the least direct gap 1.72 eV, as in HSE06. The band gap in HSE06 is 1.61 eV, and without phonons nothing is absorbed between the two.", "The transition across r²SCAN+rVV10's least direct gap, at the zone-boundary point k = (0, 0, 1.5), is allowed: its Kane energy 2|p|²/m is 1.17 eV, as a mean over polarisations (0.00 across c and 3.5 along c).", "Some polarisation reaches 1 per μm at 1.73 eV, and at 1.96 eV all of them do, a spread of 0.23 eV. By axis, it is first reached at 1.96 eV across c and 1.73 eV along c.", "Up to 9 eV, the mean ε₂, smoothed by 0.1 eV, has a peak of 17 at 4.0 eV.", "Light of 589 nm lies above the direct gap, so the index there is the real part of a complex one, which we haven't tested and which can change fast with the wavelength. The mean index rises by 0.2327 from 656 to 486 nm, for an Abbe number of 11.4, which doesn't count, since the crystal absorbs at or near those wavelengths.", "Sunlight (AM1.5G) offers 25.3 mA/cm² above the band gap of 1.61 eV, of which a film 500 nm thick on a mirror, with no reflection at its front, absorbs 19.4 by direct transitions. With only the radiative loss of a perfect absorber with that gap, a film's efficiency would be 23.3%.", "Spin–orbit coupling, which is left out, narrows the band gap by 0.06 eV, and may move the onsets by as much."]}, "run_times": {"this_property": ["HSE06 single point with band energies (4 atoms, 196 k-points, bands at 7 k-points): 27 s on 16 vCPUs (AMD EPYC).", "r²SCAN+rVV10 single point with independent-particle optics (4 atoms, 196 k-points, 48 bands, k·p interpolation between the k-points): 17 s on 4 vCPUs (AMD EPYC).", "r²SCAN+rVV10 single point with independent-particle optics (4 atoms, 196 k-points, 1 k-point for the optics, 7 empty bands): 13 s on 4 vCPUs (AMD EPYC).", "Together these used 9.2 vCPU-minutes."]}}